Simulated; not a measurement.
{"series": "Defects on a site of Ni in B2 NiAl", "what_changes": "the guest", "about": "These values are gathered from the members' own records, and the series may have further members that aren't given here. A pair of members is compared in the methods that have both. The methods disagree on it if two put it in opposite orders, each by more than any stated margin, and it's otherwise too close to tell if one is within that margin. Signs are counted likewise. A percentage is null where the mean size is within the margin. Agreement between methods doesn't show that they're right.", "quantities": [{"quantity": "the relaxation volume, in Å³", "methods_and_checks": ["Plane-wave PAW DFT, from supercells' stresses, with each method on its own lattice. On about 4×4×4 k-points the main method (PBEsol, or RPBE in Fe, Co and Ni) missed 63 measured volumes of solutes and vacancies in elemental metals by just over 25% of their mean size on average, with every clear sign right, which narrowly fails a mark that was set beforehand. It was worst in iron and for both vacancies that were checked, whose contractions came out about twice the measured ones. No compound was checked. The series' departures from straight lines depend on the k-mesh, and are unsure."], "members": [{"member": "Ag on a site of Ni", "PBEsol": 8.0, "r²SCAN": 8.3, "RPBE": 8.7}, {"member": "Al on a site of Ni", "PBEsol": 6.8, "r²SCAN": 6.6, "RPBE": 6.9}, {"member": "Au on a site of Ni", "PBEsol": 8.6, "r²SCAN": 8.8, "RPBE": 9.0}, {"member": "Be on a site of Ni", "PBEsol": -0.1, "r²SCAN": -0.1, "RPBE": -0.5}, {"member": "Cd on a site of Ni", "PBEsol": 11.2, "r²SCAN": 11.5, "RPBE": 12.3}, {"member": "Co on a site of Ni", "PBEsol": -0.8, "r²SCAN": 0.2, "RPBE": -0.9}, {"member": "Cr on a site of Ni", "PBEsol": 3.8, "r²SCAN": 5.6, "RPBE": 4.9}, {"member": "Cu on a site of Ni", "PBEsol": 2.0, "r²SCAN": 2.0, "RPBE": 2.2}, {"member": "Fe on a site of Ni", "PBEsol": -0.6, "r²SCAN": 0.8, "RPBE": -0.1}, {"member": "Ga on a site of Ni", "PBEsol": 6.6, "r²SCAN": 6.5, "RPBE": 7.1}, {"member": "Ge on a site of Ni", "PBEsol": 7.7, "r²SCAN": 7.5, "RPBE": 8.3}, {"member": "Hf on a site of Ni", "PBEsol": 15.6, "r²SCAN": 16.2, "RPBE": 16.8}, {"member": "In on a site of Ni", "PBEsol": 13.5, "r²SCAN": 13.7, "RPBE": 14.7}, {"member": "Ir on a site of Ni", "PBEsol": 4.3, "r²SCAN": 4.4, "RPBE": 4.1}, {"member": "Li on a site of Ni", "PBEsol": 2.5, "r²SCAN": 2.6, "RPBE": 2.7}, {"member": "Mg on a site of Ni", "PBEsol": 9.3, "r²SCAN": 9.2, "RPBE": 9.9}, {"member": "Mn on a site of Ni", "PBEsol": 0.6, "r²SCAN": 4.8, "RPBE": 0.8}, {"member": "Mo on a site of Ni", "PBEsol": 7.8, "r²SCAN": 8.1, "RPBE": 8.0}, {"member": "Nb on a site of Ni", "PBEsol": 11.6, "r²SCAN": 12.1, "RPBE": 12.2}, {"member": "P on a site of Ni", "PBEsol": 5.0, "r²SCAN": 5.0, "RPBE": 5.2}, {"member": "Pd on a site of Ni", "PBEsol": 5.2, "r²SCAN": 5.4, "RPBE": 5.4}, {"member": "Pt on a site of Ni", "PBEsol": 5.7, "r²SCAN": 5.9, "RPBE": 5.7}, {"member": "Re on a site of Ni", "PBEsol": 6.1, "r²SCAN": 6.2, "RPBE": 6.0}, {"member": "Rh on a site of Ni", "PBEsol": 3.6, "r²SCAN": 3.7, "RPBE": 3.5}, {"member": "Ru on a site of Ni", "PBEsol": 3.6, "r²SCAN": 3.7, "RPBE": 3.4}, {"member": "S on a site of Ni", "PBEsol": 6.6, "r²SCAN": 6.8, "RPBE": 7.2}, {"member": "Sb on a site of Ni", "PBEsol": 16.0, "r²SCAN": 16.0, "RPBE": 17.2}, {"member": "Sc on a site of Ni", "PBEsol": 13.6, "r²SCAN": 14.3, "RPBE": 14.8}, {"member": "Si on a site of Ni", "PBEsol": 5.0, "r²SCAN": 4.6, "RPBE": 4.9}, {"member": "Sn on a site of Ni", "PBEsol": 14.8, "r²SCAN": 14.9, "RPBE": 15.9}, {"member": "Ta on a site of Ni", "PBEsol": 11.9, "r²SCAN": 12.3, "RPBE": 12.6}, {"member": "Ti on a site of Ni", "PBEsol": 9.2, "r²SCAN": 9.7, "RPBE": 9.8}, {"member": "W on a site of Ni", "PBEsol": 8.7, "r²SCAN": 8.9, "RPBE": 8.9}, {"member": "Y on a site of Ni", "PBEsol": 20.7, "r²SCAN": 21.7, "RPBE": 22.6}, {"member": "Zn on a site of Ni", "PBEsol": 4.7, "r²SCAN": 4.7, "RPBE": 5.2}, {"member": "Zr on a site of Ni", "PBEsol": 16.3, "r²SCAN": 17.2, "RPBE": 17.5}, {"member": "a vacancy of Ni", "PBEsol": -3.1, "r²SCAN": -3.0, "RPBE": -3.5}, {"member": "vanadium on a site of Ni", "PBEsol": 5.9, "r²SCAN": 6.6, "RPBE": 6.5}], "agreement": {"margin": 0.7, "all methods": {"on_each_member's_sign": {"agree": 34, "disagree": 0, "too_close_to_tell": 4}, "on_each_pair's_order": {"agree": 624, "disagree": 6, "too_close_to_tell": 73}}, "r²SCAN against PBEsol": {"on_each_member's_sign": {"agree": 34, "disagree": 0, "too_close_to_tell": 4}, "on_each_pair's_order": {"agree": 629, "disagree": 6, "too_close_to_tell": 68}, "mean_difference": 0.408, "mean_absolute_difference_as_percent_of_the_mean_size": 6.1, "mean_absolute_difference_in_changes_between_members_as_percent_of_their_mean_size": 10.6}, "RPBE against PBEsol": {"on_each_member's_sign": {"agree": 35, "disagree": 0, "too_close_to_tell": 3}, "on_each_pair's_order": {"agree": 640, "disagree": 0, "too_close_to_tell": 63}, "mean_difference": 0.474, "mean_absolute_difference_as_percent_of_the_mean_size": 7.4, "mean_absolute_difference_in_changes_between_members_as_percent_of_their_mean_size": 10.0}}}]}